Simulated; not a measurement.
{"property": "migration barrier of a dopant or an impurity", "host": "SiGe", "host_structure": "ordered zinc-blende", "guest": "He", "defect": "interstitial He", "charge": 0, "unpaired_electrons": 0, "choice_of_charge": "Only this charge was tried. It needn't be the stable one at a given Fermi level.", "definition": "The highest point of the lowest path that was found on which the guest can travel without end in at least one direction, counted from the defect's lowest form (a form is a relaxed local minimum), at a fixed charge and spin. As for diffusion in equilibrium, the path needn't pass through that form, though a guest that starts there has to get out of it first. The guest may take a host atom's site while that atom stays beside it (within 3.3 Å for the lowest form, unless the path has a lower one, and about 4.7 Å on the way, or 0.3 Å more in the larger cell). It leaves out the energy to form the defect, and any trapping at others.", "method": "Plane-wave PAW DFT in our DFT code, on the host's r²SCAN lattice, with the supercell fixed and all atoms free. Forms were relaxed from many starts and joined by climbing-image elastic bands, in r²SCAN at 420 eV, in 64 sites with 2×2×2 k-points. The search then went on from its low forms and hops in 216 sites with one mean-value k-point. In all it took 41 relaxations and 10 bands in r²SCAN. r²SCAN's barrier is from single points on the deciding structures, at 520 eV with 2×2×2 k-points. HSE06's adds to each of those the change from r²SCAN to HSE06 in the 64-site cell, where both relaxed the forms and the bands. HSE06 had no search of its own. The barrier has no spin polarisation. Single points at 420 eV, with the searches' k-points, then tested the lowest form and the highest saddle against r²SCAN's triplet and, if that lay under 2.5 eV above, against a start with opposite spins. Warnings about magnetism can come from those. There is no zero-point, thermal, spin–orbit or added dispersion term.", "known_errors": "Against measured barriers of interstitials, r²SCAN missed 13 in covalent semiconductors, mostly silicon, by 0.11 eV on average (at worst 0.75 too low); 5 of H, Li and He in TiO₂, SnO₂ and In₂O₃ by 0.42 eV on average (at worst 1.15 too low); and 10 loosely measured ones, most in nitrides, by 0.43 eV on average (at worst 1.15 too low). HSE06 did about as well. None was of a halogen or in HfO₂, ZrO₂ or Al₂O₃, and a measured barrier can include trapping or be along a harder direction. The search can miss a lower form or path. A second one, with other random starts and twice the effort, moved 3 of 97 barriers by over 0.1 eV. VASP, on the same structures, came within 0.02 eV of 18 r²SCAN barriers of closed-shell defects in hosts with a gap, on average, and 0.11 at worst.", "migration_barrier_eV": {"r2SCAN": 0.72, "HSE06": 0.7}, "r2SCAN_barrier_is_for_travel": "in all three dimensions", "directions": {"about": "These are r²SCAN's as relaxed, and those by extent count from form A. Directions and planes are in the conventional cell, and stand for their equivalents, which together may span more dimensions than one path does. All but the lowest had a lighter search, and so are upper bounds.", "r2SCAN_barriers_by_extent_of_travel_eV": {"in all three dimensions": 0.73}}, "path": {"about": "Structures and energies here are r²SCAN's as relaxed, before the final single points, and energies count from form A. A letter stands for all of a form's copies by symmetry, and a hop may be taken either way. Up to five of the lowest forms are listed, with those on the path. Other atoms than those named may lie well off their sites.", "forms": {"A": {"r2SCAN_energy_eV": 0.0, "is": "He between the sites. Nearest to the guest are 4 Si at 2.44 to 2.45 Å and 6 Ge at 2.78 to 2.79 Å."}, "B": {"r2SCAN_energy_eV": 0.04, "is": "He between the sites. Nearest to the guest are 4 Ge at 2.45 Å and 6 Si at 2.78 to 2.79 Å."}}, "hops": [{"hop": 1, "between": ["A", "B"], "largest_moves": "He by 2.4 Å", "r2SCAN_energies_along_it_eV": [0.0, 0.34, 0.73, 0.57, 0.18, 0.04], "is_the_highest": true}], "a_sequence_of_hops_that_repeats": [1, 1], "at_the_highest_saddle": "Nearest to the guest are 3 Si at 2.37 Å and 3 Ge at 2.37 Å."}, "r2SCAN_as_relaxed_by_sites_in_the_supercell_eV": {"64": 0.73, "216": 0.72, "64, for the larger cell's form and saddle": 0.73}, "structures": {"about": "The cells are the host's r²SCAN ones. The atoms are those within 4.5 Å of the guest, in Å from it, as r²SCAN relaxed them. The saddle needn't lie beside the lowest form.", "space_group": "F-43m (216)", "conventional_cell_ang": [[5.545, 0.0, 0.0], [0.0, 5.545, 0.0], [0.0, 0.0, 5.545]], "supercell_ang": [[0.0, 0.0, 16.635], [16.635, 0.0, 0.0], [0.0, 16.635, 0.0]], "lowest_form": ["He 0.00 0.00 0.00", "Si 1.41 1.41 1.42", "Si 1.41 -1.42 -1.41", "Si -1.42 1.41 -1.41", "Si -1.42 -1.42 1.41", "Ge 2.78 0.00 0.00", "Ge 0.00 2.78 0.00", "Ge -0.01 0.00 -2.78", "Ge 0.00 0.00 2.79", "Ge -2.79 0.00 0.00", "Ge 0.00 -2.79 0.00"], "highest_saddle": ["He 0.00 0.00 0.00", "Si -0.72 0.72 -2.14", "Si 2.14 0.72 0.72", "Si -0.72 -2.14 0.72", "Ge 0.75 -0.75 2.12", "Ge -2.12 -0.75 -0.75", "Ge 0.75 2.13 -0.75", "Ge -2.05 2.05 2.05", "Si -0.66 0.67 3.46", "Si -3.46 0.67 0.66", "Si -0.67 3.46 0.67", "Si 2.07 -2.07 -2.07", "Ge 3.48 -0.69 -0.69", "Ge 0.69 -0.69 -3.48", "Ge 0.69 -3.48 -0.69"]}, "warnings_in_any_run_including_those_set_aside": {"cutoff_below_recommended": "The cutoff of 420 eV is below the recommended 700 eV.", "neb_end_point": "The last end point is at least 0.031 eV higher than another geometry on the same side of the energy maximum, so the barrier from this end point is underestimated.", "lost_moment": "An atom or the cell lost its initial magnetic moment."}, "run_times": ["a first look at one charge, with several r²SCAN relaxations side by side, in our DFT code (65 atoms): 542 s on 16 vCPUs (AMD EPYC).", "a stretch of the search, which is many r²SCAN relaxations and elastic bands, in our DFT code, 3 runs (65 to 217 atoms): 333 to 1,754 s each on 16 vCPUs (AMD EPYC).", "r²SCAN single point, in our DFT code, 2 runs (65 atoms): 51 to 54 s each on 16 vCPUs (AMD EPYC).", "r²SCAN single point, at the higher cutoff and on the finer mesh, in our DFT code, 3 runs (217 atoms): 295 to 371 s each on 16 vCPUs (AMD EPYC).", "relaxations in r²SCAN and then in HSE06, in our DFT code, 2 runs (65 atoms): 346 to 485 s each on 16 vCPUs (AMD EPYC).", "elastic bands in r²SCAN and then in HSE06, with their ends' relaxations, in our DFT code (65 atoms): 982 s on 16 vCPUs (AMD EPYC).", "HSE06 single point, in our DFT code (65 atoms): 446 s on 16 vCPUs (AMD EPYC).", "r²SCAN single points that test a closed shell against spin-polarised states, in our DFT code (217 atoms): 672 s on 16 vCPUs (AMD EPYC).", "r²SCAN and HSE06 single points that test a closed shell against spin-polarised states, in our DFT code, 2 runs (65 atoms): 2,402 to 2,690 s each on 16 vCPUs (AMD EPYC)."]}